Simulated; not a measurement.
{"formula": "MgCo2S4", "space_group": "Fd-3m", "property": "lattice thermal conductivity", "of": {"temperature_K": 300}, "method": {"name": "the phonons' Boltzmann equation with three-phonon, four-phonon and isotope scattering, and wave-like tunnelling between branches, on forces from r²SCAN", "program": "The DFT code, phono3py 4.13 and FourPhonon 1.3, with our own scripts for the force constants", "known_error": "In our test of r²SCAN near 300 K on 44 crystals that are bonded in three dimensions, it lay typically 13% above single crystals' measured values and 50% above polycrystals', and one in ten was off by a factor of 2."}, "notes": ["The conductivity is a mean over directions, for the perfect lattice as it is at 0 K, whether or not that survives to this temperature.", "The force constants were fitted to the forces in 44 randomly displaced supercells, with Born charges found by perturbation theory with r²SCAN.", "The strongest bonds set the cubic forces' share, which says little of a loosely held atom.", "The carriers' medians are weighted by the heat that each mode carries, and that of the free path needn't be the product of the other two. These medians follow whichever modes still carry the heat, so more scattering can raise them.", "Branches are counted from the lowest at each wavevector.", "The phonons' mesh has 729 wavevectors, and a listed mode's share of the heat is that of all its equivalent wavevectors together. The modes nearest Γ also stand for the longer waves that the mesh misses, so their shares, and those of the lowest frequencies, depend on the mesh.", "Tunnelling between branches is in the conductivity, and is left out of the shares of the heat and of the medians.", "The crystal is taken as perfectly ordered, and any mixing of its elements on one kind of site, as in a solid solution, would usually lower the conductivity, and greatly if their masses differ widely.", "Wavevectors q are in the reciprocal axes of the conventional cell.", "The remaining notes are on the crystal's structure and ground state.", "The gap in r²SCAN is typically 20 to 30% too narrow, by our tests."], "values": {"conductivity_W_per_m_K": 21, "isotopically_pure_conductivity_W_per_m_K": 21, "conductivity_in_100_nm_grains_W_per_m_K": 9.9, "frequency_below_which_heat_is_carried_in_100_nm_grains_cm-1": {"50%": 103, "90%": 260}, "percent_of_heat_by_the_lowest_three_branches_in_100_nm_grains": 60, "lattice_thermal_diffusivity_mm2_per_s": 9.8, "isochoric_heat_capacity_MJ_per_m3_K": 2.13, "heat_carriers": {"median_free_path_nm": 110, "median_speed_km_per_s": 3.5, "median_lifetime_ps": 30, "percent_of_heat_capacity_that_carries_half_the_heat": 1.1}, "frequency_below_which_heat_is_carried_cm-1": {"50%": 72, "90%": 204}, "percent_of_heat_by_frequency_cm-1": {"0 to 50": 35, "50 to 100": 35, "100 to 150": 12, "150 to 200": 8, "200 to 250": 4, "250 to 300": 4, "over 300": 2}, "percent_of_heat_by_branch": {"1": 22, "2": 30, "3": 26, "4": 1, "5": 3, "6": 4, "7 to 42": 14}, "modes_that_carry_the_most_heat": [{"branch": 3, "at": "q = (1/9, 1/9, 1/9)", "equivalent_wavevectors": 8, "frequency_cm-1": 46, "speed_km_per_s": 6.8, "lifetime_ps": 100, "percent_of_heat": 8.4}, {"branch": 3, "at": "q = (1/3, 1/9, 1/9)", "equivalent_wavevectors": 24, "frequency_cm-1": 80, "speed_km_per_s": 6.0, "lifetime_ps": 32, "percent_of_heat": 4.2}, {"branch": 3, "at": "q = (2/9, 0, 0)", "equivalent_wavevectors": 6, "frequency_cm-1": 46, "speed_km_per_s": 6.0, "lifetime_ps": 82, "percent_of_heat": 3.6}, {"branch": 1, "at": "q = (1/3, 1/9, 1/9)", "equivalent_wavevectors": 24, "frequency_cm-1": 43, "speed_km_per_s": 3.8, "lifetime_ps": 59, "percent_of_heat": 3.2}, {"branch": 2, "at": "q = (1/3, 1/9, 1/9)", "equivalent_wavevectors": 24, "frequency_cm-1": 47, "speed_km_per_s": 3.6, "lifetime_ps": 68, "percent_of_heat": 3.1}, {"branch": 2, "at": "q = (1/9, 1/9, 1/9)", "equivalent_wavevectors": 8, "frequency_cm-1": 21, "speed_km_per_s": 3.2, "lifetime_ps": 170, "percent_of_heat": 3.0}, {"branch": 1, "at": "q = (1/9, 1/9, 1/9)", "equivalent_wavevectors": 8, "frequency_cm-1": 21, "speed_km_per_s": 3.2, "lifetime_ps": 170, "percent_of_heat": 3.0}, {"branch": 3, "at": "q = (2/9, 2/9, 0)", "equivalent_wavevectors": 12, "frequency_cm-1": 71, "speed_km_per_s": 6.1, "lifetime_ps": 40, "percent_of_heat": 2.9}], "heat_capacity_weighted_anharmonic_linewidth_percent_of_frequency": 0.42, "cubic_forces_at_classical_thermal_displacements_percent_of_harmonic": 14, "four_phonon_percent_of_heat_carrying_phonons_scattering": 4, "tunnelling_percent_of_conductivity": 2}, "structure": {"origin_choice": 2, "cell": {"a": 9.758}, "sites": [["Mg", "8a", 0.125, 0.125, 0.125], ["Co", "16d", 0.5, 0.5, 0.5], ["S", "32e", 0.2674, 0.2674, 0.2674]], "relaxed_in": "r²SCAN", "starting_structure": "a calculated one from the Materials Project"}, "ground_state": {"method": "r²SCAN", "program": "dft", "energy_above_hull_meV_per_atom": 71, "magnetic_order": "none"}, "notes_on_the_results": {"notes": ["The conductivity would be 4% higher without four-phonon scattering, and 1% lower in the relaxation-time approximation.", "Our own correction for the longest sound waves, which phono3py's mesh samples poorly, gives 12% of the conductivity.", "The grains' walls are taken to scatter every phonon. The conductivity in grains includes 0.34 W/(m K) of tunnelling, which was calculated again with the walls' scattering added to the modes' widths.", "By the fitted force constants, the lowest optical mode at Γ is 150 cm⁻¹, with 52% of its kinetic energy on Co and 48% on S; and the lowest mode of the waves that double the cell, at L, is 75 cm⁻¹, moving the atoms mostly across the wavevector, with 50% of its kinetic energy on S and 43% on Co. A mode can be low because its atoms are heavy, so these shares needn't show which atom is held most loosely.", "A separate calculation of its harmonic spectrum, by frozen waves, found no imaginary mode at its own wavevectors."]}, "run_times": {"this_property": ["Drawing of randomly displaced supercells: 1 s on 4 vCPUs (Intel Xeon).", "r²SCAN single point, 44 runs: from 7 s (56 atoms, 9 k-points) to 40 s (70 atoms, 2×2×2 k-mesh) on 16 vCPUs, summing to 13 min.", "r²SCAN single point, 4 runs (42 atoms, 9 k-points): 12 to 30 s each on 4 vCPUs, summing to 94 s.", "r²SCAN DFPT permittivity and Born charges with their ground state (14 atoms, 5×5×5 k-mesh, further k-points of its own for the field's response): 13 s on 16 vCPUs (Intel Xeon).", "phono3py and FourPhonon, phonon Boltzmann transport with three-phonon scattering and randomly sampled four-phonon processes, after a fit of force constants to given forces (14 atoms, 729 three-phonon q-points): 82 s on 16 vCPUs (Intel Xeon).", "Together these used 4.0 vCPU-hours."]}}